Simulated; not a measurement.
{"formula": "Mo2NCl7", "space_group": "P-1", "property": "orbital make-up of the electronic states", "method": {"name": "r²SCAN+U+rVV10 (U = 2.7 eV on Mo), with Löwdin's projections of the states", "program": "our DFT code", "known_error": "In our tests on eleven compounds of Cr to Ni, VASP's U, which acts on other orbitals than our DFT code's, gave the d states 1 to 9 points more of the valence edge, in one made the lowest empty state another band's, and moved the d states' centre up by up to 0.4 eV and the anion's p down by up to 0.6 in the five where those were compared, while another choice of orbitals often changes a share by 10 to 60% of itself."}, "notes": ["Our DFT code projects the states on free atoms' orbitals, made orthogonal by Löwdin's method, and our own script averages over energy, so counts and shares are approximate.", "A shell's centre is the mean energy of the middle 80% of its filled states, over all its element's atoms, and its marks are the means around their 10% and 90% points. Its count includes its share of the bonds, so a formally empty shell has one too.", "What a shell has below the lowest energy that is counted, as in the 2s bands of N, O and F, is left out, so its count can be short.", "Energies are from the valence-band top, and states are counted down to −12 eV. A shell may have gaps between its marks, so its centre is a mean and needn't be a level. Weight in a distant band can pull a mark far out, and the centre too.", "The U lowers the filled states of the shell that it acts on and raises the empty ones, so these figures depend on its size.", "The shares of the highest filled and the lowest empty state are means over any states that are degenerate with them. Those within 0.3 eV can differ, since a flatter band nearby can outweigh that state.", "The rest of the states lies in shells that aren't named, such as most elements' outer s, or in no orbital, as between the atoms. Most metals' empty p shells aren't projected on, so their neighbours' counts and shares take in part of that weight.", "The remaining notes are on the crystal's structure and ground state.", "r²SCAN+U+rVV10 can choose the wrong magnetic order, or give one to a crystal that really has none."], "caution": "The crystal's structure or ground state is in some doubt; see the notes after the results.", "values": {"filled_shells": {"Mo 4d": {"electrons_per_atom": 4.0, "centre_eV": -3.71, "lower_mark_eV": -5.1, "upper_mark_eV": -0.9}, "N 2p": {"electrons_per_atom": 3.6, "centre_eV": -3.71, "lower_mark_eV": -5.2, "upper_mark_eV": -1.3}, "Cl 3p": {"electrons_per_atom": 5.3, "centre_eV": -2.45, "lower_mark_eV": -4.3, "upper_mark_eV": -1.0}}, "shares_within_0.3_eV_of_the_valence_band_top_percent": {"Cl 3p": 58, "Mo 4d": 39, "N 2p": 1, "the rest": 1}, "shares_within_0.3_eV_of_the_conduction_band_bottom_percent": {"Mo 4d": 62, "Cl 3p": 35, "the rest": 2}, "shares_of_the_highest_filled_state_percent": {"Cl 3p": 60, "Mo 4d": 38, "N 2p": 1, "the rest": 2}, "shares_of_the_lowest_empty_state_percent": {"Mo 4d": 62, "Cl 3p": 35, "the rest": 2}, "other_spins_edge_below_the_valence_band_top_eV": 0.81, "other_spins_edge_above_the_conduction_band_bottom_eV": 0.62, "top_and_bottom_have_opposite_spins": false}, "structure": {"cell": {"a": 9.055, "b": 10.03, "c": 12.803, "alpha": 101.59, "beta": 110.77, "gamma": 99.58}, "sites": [["Mo", "2i", 0.0287, 0.4249, 0.2313], ["Mo", "2i", 0.1318, 0.9265, 0.8323], ["Mo", "2i", 0.3562, 0.0702, 0.6745], ["Mo", "2i", 0.4494, 0.5687, 0.2699], ["N", "2i", 0.2535, 0.0044, 0.7502], ["N", "2i", 0.2514, 0.5027, 0.2506], ["Cl", "2i", 0.0331, 0.9247, 0.1924], ["Cl", "2i", 0.0213, 0.2232, 0.0811], ["Cl", "2i", 0.0567, 0.5736, 0.4001], ["Cl", "2i", 0.0844, 0.4589, 0.8981], ["Cl", "2i", 0.0958, 0.2493, 0.347], ["Cl", "2i", 0.1758, 0.956, 0.4907], ["Cl", "2i", 0.2528, 0.7251, 0.8103], ["Cl", "2i", 0.2481, 0.2748, 0.6845], ["Cl", "2i", 0.327, 1.0434, 1.0118], ["Cl", "2i", 0.4047, 0.7493, 0.1562], ["Cl", "2i", 0.422, 0.5461, 0.6055], ["Cl", "2i", 0.4487, 0.4335, 0.1047], ["Cl", "2i", 0.4641, 0.0652, 0.3106], ["Cl", "2i", 0.4823, 0.7729, 0.4213]], "relaxed_in": "r²SCAN+U+rVV10 (U = 2.7 eV on Mo)", "starting_structure": "a measured one from the Crystallography Open Database"}, "ground_state": {"method": "r²SCAN+U+rVV10", "program": "our DFT code", "energy_above_hull_meV_per_atom": 229, "magnetic_order": "ferromagnetic"}, "notes_on_the_results": {"notes": ["The remaining notes are on the crystal's structure and ground state.", "The crystal's relaxation moved far from the starting structure.", "The electrons with a U may settle in several states, and this is the lowest that a search found in this cell.", "A U works against bonds between atoms of Mo or W, and favours moments in their place. In this crystal, atoms of Mo or W have moments, and their polyhedra share edges or faces. Not all such neighbours really bond. But if these do, their moments, their couplings and the gap may be false, and a form with shorter bonds may be more stable.", "The gap in r²SCAN+U+rVV10 may be too narrow, but a U on Mo or W can also open a gap in a crystal that is really a metal."]}, "run_times": {"this_property": ["Our DFT code, r²SCAN+U+rVV10 single point with density of states (40 atoms, 3×3×3 k-mesh, 210-point k-mesh for the density of states, spin-polarised): 7.2 min on 16 vCPUs (AMD EPYC)."]}}